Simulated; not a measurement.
{"formula": "Tl2SnS3", "space_group": "C2/m", "property": "the band gap in LAK, TASK, mTASK or HLE17, semilocal stand-ins for a hybrid", "method": {"name": "a meta-GGA made for gaps, starting from the crystal as relaxed in r²SCAN+rVV10", "program": "VASP 6.6.1", "settings": {"functional": "LAK"}, "run_in": "LAK", "in_general": "Each meta-GGA is self-consistent on the ground state's structure and magnetic order, without spin–orbit coupling. In our tests against measured gaps, mean errors for s–p semiconductors and wide-gap insulators were: TASK +0.1 and −0.5 eV, mTASK +0.4 and +0.5, LAK −0.2 and −2.4, HLE17 −0.3 and −1.7, and r²SCAN −0.6 and −2.5. All were low for oxides with empty d shells, and TASK averaged −0.7 in oxides and fluorides. VASP gives the levels, and our own scripts find the band edges. Any check in GPAW calls Libxc through a wrapper of our own for LAK and HLE17, and makes some of its PAW files afresh."}, "structure": {"cell": {"a": 22.97, "b": 3.851, "c": 7.376, "beta": 93.69}, "sites": [["Tl", "4i", 0.0076, 0, 0.2535], ["Tl", "4i", 0.1614, 0, 0.7854], ["Sn", "4i", 0.3496, 0, 0.7224], ["S", "4i", 0.2172, 0, 0.2815], ["S", "4i", 0.4099, 0, 0.4742], ["S", "4i", 0.4139, 0, 0.9874]], "relaxed_in": "r²SCAN+rVV10", "starting_structure": "a measured one from the Crystallography Open Database"}, "values": {"band_gap_in_LAK_in_eV": 1.42, "excess_of_the_least_direct_gap_over_the_band_gap_in_LAK_in_eV": 0.05}, "notes_on_the_results": {"notes": ["Band gap in LAK, by VASP, on the structure that r²SCAN+rVV10 gave: 1.42 eV, indirect, from Γ to the zone-boundary point k = (0.5, 0.5, 0). The least direct gap is 1.47 eV, at Γ. Here k is in the reciprocal axes of the conventional cell.", "Band gap in r²SCAN+rVV10 itself, by our DFT code in the ground state: 1.07 eV, indirect, from Γ to the zone-boundary point k = (0.5, 0.5, 0)."]}, "run_times": {"this_calculation": ["VASP, LAK ground state and band-edge search (12 atoms, 36 k-points): 6.9 min on 16 vCPUs (AMD EPYC)."]}}